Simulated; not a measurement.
{"formula": "La2AgP2O", "space_group": "C2/m", "property": "band gap", "method": {"name": "HSE06, without phonons or spin–orbit coupling, but for the values that name the coupling", "program": "dft", "known_error": "In our tests on 80 compounds of Cu or Ag, HSE06 missed the measured gap by 0.35 eV on average, and was usually too narrow."}, "notes": ["HSE06's band edges were sought on its k-mesh, at points where the ground state's bands lie at or near their edges, and where its own levels pointed to a narrower gap. So a place that symmetry doesn't fix is usually taken from those bands, and is only rough.", "Coordinates of k are in the reciprocal axes of the conventional cell."], "structure": {"cell": {"a": 15.312, "b": 4.34, "c": 10.157, "beta": 131.01}, "sites": [["La", "4i", 0.1339, 0, 0.3119], ["La", "4i", 0.1726, 0, 0.7307], ["Ag", "4i", 0.4109, 0, 0.1223], ["P", "4i", 0.1517, 0, 0.0312], ["P", "4i", 0.454, 0, 0.55], ["O", "4i", 0.278, 0, 0.6286]], "relaxed_in": "r²SCAN", "starting_structure": "a calculated one, made by putting other elements into a structure from the Materials Project or the Crystallography Open Database and relaxing it with the learned potential PET-OMat"}, "values": {"band_gap_eV": 0.57, "gap_type": "indirect", "valence_top_at": "Γ", "conduction_bottom_at": "near k = (0.5, 0, −0.39)", "least_direct_gap_eV": 0.64, "least_direct_gap_at": "Γ", "band_gap_with_spin_orbit_eV": 0.56}, "ground_state": {"method": "r²SCAN", "program": "dft", "energy_above_hull_meV_per_atom": 6, "band_gap_eV": 0.35, "magnetic_order": "none"}, "notes_on_the_results": {"notes": ["At their nearest, the two edges' k-points lie 0.25 Å⁻¹ apart.", "The gap with spin–orbit coupling is HSE06's, less the 0.01 eV that the coupling takes from the gap in r²SCAN on this structure."]}, "run_times": {"this_property": ["HSE06 single point with band energies (12 atoms, 72 k-points, bands at 5 k-points): 39 s on 16 vCPUs (AMD EPYC).", "HSE06 single point (12 atoms, 72 k-points): 4.2 min on 16 vCPUs (AMD EPYC).", "r²SCAN+SOC single point with band energies (12 atoms, 72 k-points, with a search for the band edges over many further k-points): 30 s on 16 vCPUs (AMD EPYC).", "Together these used 86 vCPU-minutes.", "Of these, the runs added for a study of the band edges with spin–orbit coupling (methods run: r²SCAN+SOC) used 8.0 vCPU-minutes.", "A calculation may also rest on runs that weren't added for it."]}}